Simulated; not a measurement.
{"film": "amorphous In–Ga–Zn oxide (In:Ga:Zn = 4:1:1)", "defect": "one added H", "method": "Plane-wave PAW DFT in VASP 6.6.1, with the potentials In_d, Ga_d_GW, Zn, O and H, at 450 eV, in a periodic amorphous cell of about 72 metal atoms, made self-consistent at the one k-point (¼, ¼, ¼). Each run begins with a rough one in PBEsol, which in a charged cell gives a BRMIX warning, as it starts from neutral atoms. Every run is a single point at a structure that r²SCAN relaxed in our DFT code, in a cell that a learned potential had quenched. A defect's structure is a minimum from a search about one site. It needn't be the lowest there, nor its charge the stable one. The cell has one defect for about 100 O, and a uniform background cancels any charge. Its O are matched to the perfect film's by the least movement, which also names any vacant site, and a distance from the defect is from the nearest of that site and its H. The O K edge is the absorption of X-rays by one O's 1s electron, in the dipole approximation, as the mean of three polarisations. The cell is made self-consistent, without spin, with a whole 1s electron or half of one taken from that O and from the cell, in the meta-GGA r²SCAN or LAK. With that density held, the empty levels are found at four special k-points. A line's energy is its level, plus the cost in total energy of the whole hole in the same functional, plus one constant for each method, which puts crystalline ZnO's highest peak at 537.6 eV, the median of seven published spectra, which span 1.1 eV. Lines are Gaussians, 1 eV wide at half height, and there are no vibrations or excitations of a second electron. Everything is for 528 to 548 eV. The edge is where the cross-section first reaches 0.25 Mb, the mean energy is weighted by it, and a peak is a maximum that stands out by 3% of the highest. An initial-state shift is the depth of r²SCAN's 1s level with no hole, less the mean in the perfect cell. For that, the levels of the half of the atoms that lie furthest from the defect are aligned with the perfect cell's. The O is the hydroxyl's, or at a vacancy the one within 4 Å whose level the vacancy changes most, up or down. It's compared with the O at the same site of the perfect film. A film's spectrum would be the mean over all its O. The initial-state shifts aren't corrected for the charged defect's periodic images or background. In, Ga and Zn count as bonded to O within 2.65, 2.35 and 2.5 Å, and to H within 2.45, 2.2 and 2.25, and H to O within 1.3.", "film's_making": "The film is modelled by 7 cubic, periodic and stoichiometric cells of 174 atoms, with no surface and no hydrogen of their own. A learned potential cooled each from a melt, at 10 K/ps from 1,900 to 700 K, at no pressure. 1 more of this film's cells was dropped for beginning to crystallise. r²SCAN relaxed the cells to zero pressure, though a cube keeps a shear stress of about 1 GPa, and aged them: it put a vacancy (neutral, and +2) or a proton at each O, or a hydride beside each metal atom, relaxed, undid that and relaxed again, and kept any form that was over 0.04 eV lower with no O–O or metal–metal bond. A wider search can still find lower ones. A sputtered or ALD film isn't made so, and its structure may differ.", "known_errors": "At three sites in r²SCAN with a whole hole, a 3×3×3 mesh in place of the four k-points changed the cross-section by 1% on average, and moved the edge and peaks by at most 0.1 eV, though a faint peak can come or go. No larger cell was tried, and no second code has repeated a spectrum.", "lab_check": "Six measured peaks of crystalline β-Ga₂O₃, In₂O₃ and Mg(OH)₂ were compared with our nearest ones. On the scale that we had fixed beforehand, from the highest peaks of ZnO and MgO, r²SCAN's with a whole hole were 1.0 eV off on average, or 30% of the peaks' spacing, which misses our bar of 15%. That matched different peaks of MgO, so after seeing the spectra we set the scale here on ZnO alone. On it the miss is 0.5 eV (15%) with a whole hole in either functional, which is no fresh test. Half a hole does as well on the oxides, but gives no separate first peak in the hydroxide. The heights weren't checked, and we found no measured spectrum of a film like these or of a defect.", "series": "O K edges: added H atoms in amorphous In–Ga–Zn oxide (In:Ga:Zn = 4:1:1)", "cell": {"name": "cell 6, site 143", "atoms_with_no_defect": "In48 Ga12 Zn12 O102", "side_Å": 13.17, "film's_density_g/cm³": 6.37}, "charge": "+1", "hydrogen_is": "a hydroxyl", "atoms_within_4_Å_of_the_defect_or_described_below,_by_their_numbers_in_this_cell,_xyz_in_Å": "H 174: 0.00 0.00 0.00; O 94: -0.03 0.10 -0.98; O 167: -0.21 0.06 1.82; Ga 59: 0.54 1.73 1.85; In 36: -2.11 -0.54 -1.41; O 79: -0.20 2.69 0.46; In 1: 1.80 0.00 -2.13; O 103: -2.71 -1.13 0.55; In 41: 0.20 2.51 -1.66; O 87: -2.56 1.43 -1.01; O 160: 0.03 -2.96 0.99; O 90: 2.37 1.32 1.85; O 132: 2.39 1.88 -1.28; In 13: 0.45 -1.88 2.72; In 8: -2.22 -0.11 2.50; O 143: 3.33 -0.90 -0.84; O 144: 1.35 -1.85 -2.94; O 81: 0.56 1.28 -3.48; In 31: -2.03 -3.05 1.07; O 123: -1.75 -3.16 -1.26; In 44: 3.77 1.02 0.22; O 82: -1.55 -1.28 -3.37; O 162: 2.56 -2.09 2.20", "about_this_form": ["This form is a minimum in r²SCAN, but not in HSE06. Relaxing it in HSE06 in our DFT code led to another structure, with a move of 0.6 Å. All values here, HSE06's included, are at r²SCAN's structure.", "The film doesn't go back once this defect is undone, so its changes include a lasting rearrangement."], "O": "atom 94", "is": "a hydroxyl's O", "neighbours_(and_how_many_O_each_metal_has)": "In at 2.16 Å (6 O), In at 2.23 Å (5 O), In at 2.51 Å (6 O); H at 0.988 Å", "from_the_defect_Å": 0.99, "in_the_perfect_film": "Ga at 1.92 Å (4 O), In at 2.13 Å (6 O), In at 2.30 Å (6 O), In at 2.34 Å (6 O)", "moved_from_there_Å": 0.41, "initial-state_shift_in_r²SCAN_eV": 0.73, "of_which_the_change_from_the_perfect_film_eV": 0.52, "absorption_in_the_perfect_film": {"cross-section_in_Mb_at_every_0.5_eV_from_528_eV": {"r²SCAN, whole hole": "0.00 0.00 0.00 0.00 0.00 0.01 0.04 0.11 0.24 0.46 0.75 1.14 1.33 1.07 0.76 0.61 0.55 0.57 0.69 0.84 0.88 0.83 0.77 0.70 0.53 0.40 0.36 0.36 0.35 0.32 0.28 0.27 0.29 0.31 0.34 0.36 0.37 0.37 0.37 0.38 0.38", "r²SCAN, half a hole": "0.00 0.00 0.00 0.00 0.01 0.04 0.09 0.17 0.28 0.42 0.69 1.11 1.30 1.11 0.85 0.73 0.70 0.71 0.82 0.98 1.07 1.09 1.07 0.88 0.66 0.56 0.52 0.49 0.42 0.37 0.34 0.34 0.36 0.39 0.41 0.42 0.42 0.42 0.41 0.41 0.41", "LAK, whole hole": "0.00 0.00 0.00 0.00 0.00 0.01 0.04 0.11 0.25 0.46 0.75 1.15 1.31 1.05 0.77 0.62 0.54 0.55 0.68 0.80 0.80 0.75 0.71 0.67 0.52 0.40 0.36 0.35 0.34 0.32 0.29 0.28 0.29 0.31 0.34 0.35 0.36 0.36 0.37 0.38 0.37"}, "peaks_in_eV_(and_Mb)": {"r²SCAN, whole hole": "533.9 (1.33), 537.9 (0.88)", "r²SCAN, half a hole": "533.9 (1.30), 538.7 (1.09)", "LAK, whole hole": "533.9 (1.32), 537.7 (0.81)"}, "edge_eV": {"r²SCAN, whole hole": 532.02, "r²SCAN, half a hole": 531.87, "LAK, whole hole": 532.0}, "mean_energy_eV": {"r²SCAN, whole hole": 538.35, "r²SCAN, half a hole": 538.54, "LAK, whole hole": 538.34}}, "absorption_with_the_defect": {"cross-section_in_Mb_at_every_0.5_eV_from_528_eV": {"r²SCAN, whole hole": "0.00 0.00 0.00 0.00 0.00 0.00 0.00 0.00 0.02 0.08 0.23 0.43 0.62 0.77 0.80 0.72 0.67 0.77 0.90 0.92 0.99 1.12 1.32 1.36 1.07 0.75 0.56 0.47 0.43 0.39 0.36 0.33 0.31 0.28 0.28 0.31 0.34 0.36 0.35 0.33 0.33", "r²SCAN, half a hole": "0.00 0.00 0.00 0.00 0.00 0.00 0.01 0.02 0.06 0.15 0.27 0.41 0.57 0.74 0.77 0.64 0.49 0.49 0.58 0.63 0.73 0.92 1.21 1.55 1.62 1.38 1.04 0.83 0.72 0.60 0.51 0.46 0.42 0.39 0.39 0.40 0.42 0.41 0.39 0.39 0.37", "LAK, whole hole": "0.00 0.00 0.00 0.00 0.00 0.00 0.00 0.00 0.02 0.07 0.19 0.40 0.61 0.79 0.86 0.79 0.73 0.78 0.90 0.91 0.95 1.05 1.19 1.27 1.05 0.75 0.57 0.47 0.42 0.40 0.36 0.33 0.31 0.29 0.29 0.31 0.33 0.36 0.35 0.32 0.32"}, "peaks_in_eV_(and_Mb)": {"r²SCAN, whole hole": "534.8 (0.80), 539.3 (1.39)", "r²SCAN, half a hole": "534.8 (0.78), 539.8 (1.63)", "LAK, whole hole": "534.9 (0.86), 539.4 (1.27), 546.6 (0.36)"}, "edge_eV": {"r²SCAN, whole hole": 533.06, "r²SCAN, half a hole": 532.92, "LAK, whole hole": 533.15}, "mean_energy_eV": {"r²SCAN, whole hole": 539.24, "r²SCAN, half a hole": 539.83, "LAK, whole hole": 539.23}}, "change_from_the_perfect_film_eV": {"edge": {"r²SCAN, whole hole": 1.05, "r²SCAN, half a hole": 1.04, "LAK, whole hole": 1.15}, "mean energy": {"r²SCAN, whole hole": 0.88, "r²SCAN, half a hole": 1.29, "LAK, whole hole": 0.89}}, "run_times": ["r²SCAN ground state, with core levels and field gradients, in VASP, 2 runs (174 to 175 atoms): 702 to 996 s each on 16 vCPUs (AMD EPYC).", "r²SCAN single point with a core hole, and its absorption at that density, in VASP, 2 runs (174 to 175 atoms): 1,650 to 2,375 s each on 16 vCPUs (AMD EPYC).", "r²SCAN single point with half a core hole, and its absorption at that density, in VASP, 2 runs (174 to 175 atoms): 1,878 to 2,137 s each on 16 vCPUs (AMD EPYC, Intel Xeon).", "LAK single point with a core hole, and its absorption at that density, in VASP, 2 runs (174 to 175 atoms): 1,682 to 3,240 s each on 16 vCPUs (AMD EPYC, Intel Xeon).", "LAK ground state, with core levels and field gradients, in VASP, 2 runs (174 to 175 atoms): 721 to 932 s each on 16 vCPUs (AMD EPYC, Intel Xeon)."]}